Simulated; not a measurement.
{"formula": "Li", "space_group": "R-3m", "property": "relaxed structure and formation energy", "method": {"name": "r²SCAN", "program": "dft", "known_error": "On elements in our tests, it missed measured volumes by 1.5% on average. Its competing phases and elements may have used any of our builds. Put on one zero, their energies agreed within 0.13 meV per atom in nine of ten, but about one magnetic run in fifty ended in another state."}, "notes": ["A learned potential took the relaxation's first steps, and DFT finished it. No distortion of lower symmetry was looked for, except any that an order of spins or orbitals brings, so the crystal may be unstable against one.", "The hull is built from a list of measured and predicted phases of these elements, in the same method. Most of those were relaxed by a learned potential and then loosely by DFT, which in a few left the potential's cell as it was.", "The states at the Fermi level are averaged over about 0.1 eV.", "A label such as Li1 counts that element's sites, in the structure's order.", "The formation energy is relative to bcc Li."], "structure": {"cell": {"a": 3.101, "c": 22.677}, "sites": [["Li", "3a", 0, 0, 0], ["Li", "6c", 0, 0, 0.2222]], "relaxed_in": "r²SCAN", "before_relaxation": {"source": "a measured one from the Crystallography Open Database", "space_group": "R-3m", "cell": {"a": 3.101, "c": 22.765}, "sites": [["Li", "3a", 0, 0, 0], ["Li", "6c", 0, 0, 0.222]]}}, "values": {"formation_energy_eV_per_atom": 0.0, "energy_above_hull_meV_per_atom": 0, "cohesive_energy_eV_per_atom": 1.58, "band_gap_eV": 0.0, "states_at_fermi_level_per_eV_per_atom": 0.46, "unenhanced_sommerfeld_coefficient_mJ_per_K2_per_mol_of_atoms": 1.09, "density_g_per_cm3": 0.55, "volume_Å3_per_atom": 20.99, "magnetic_order": "none", "dimensions_of_bonding": 3, "is_polar": false, "nearest_neighbours_Å": {"Li–Li": 3.09}, "neighbours": {"Li1": "12 Li (6 at 3.09 and 6 at 3.10 Å) [cuboctahedron]", "Li2": "12 Li (6 at 3.09 and 6 at 3.10 Å) [anticuboctahedron]"}}, "measured": ["Measured at 20 K: a = 3.101 Å and c = 22.765 Å (Physical Review B40 12086, 1989; COD 9017802). The relaxed volume is 0.4% smaller. In the measured cell, the relaxed fractional coordinates put every atom within 0.01 Å of its measured place.", "The measured superconducting critical temperature is about 0.0004 K (quoted by Matsuoka et al., arXiv:0708.2117, 2007).", "Measured on Li (bcc, Im-3m): Sommerfeld coefficient 1.63 mJ/(K²·mol of atoms).", "Measured on Li (Im-3m): cohesive energy 38.4 kcal/mol, or 1.67 eV per atom.", "Measured on Li (bcc, Im-3m): cohesive energy 38 kcal/mol.", "Measured on Li (Im-3m): cohesive energy 159.3 kJ/mol.", "Measured on Li (Im-3m): density 0.531 g/cm³ (293 K, macroscopic).", "Measured on Li (Im-3m): density 0.534 g/cm³ (at STP).", "Measured on Li (bcc, Im-3m): density 0.53 g/cm³ (293 K).", "Measured: volume 21.06 Å³/atom (20 K, diffraction)."], "notes_on_the_results": {"notes": ["Another structure of this formula, a measured one (COD 9008473) in space group Fm-3m, is level with the crystal, and has nearly the same volume.", "The relaxed crystal is itself among the listed phases, one from the Materials Project, and the Materials Project or the COD lists a sample in its space group.", "No moments survive from a start with parallel spins."]}, "run_times": {"relaxation_and_ground_state": ["r²SCAN single point (3 atoms, 169 k-points, spin-polarised): 4 s on 4 vCPUs (AMD EPYC).", "r²SCAN relaxation (3 atoms, 722 k-points, 6 steps): 8 s on 4 vCPUs (AMD EPYC).", "r²SCAN relaxation (3 atoms, 3,969 k-points, 5 steps): 9 s on 16 vCPUs (AMD EPYC).", "r²SCAN single point with band energies (3 atoms, 784 k-points, bands at 373 k-points): 7 s on 4 vCPUs (AMD EPYC).", "Together these used 3.7 vCPU-minutes."]}}